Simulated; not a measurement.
{"property": "adsorption energy", "adsorbate": "Ru(C6H6)(chd)", "adsorbate_name": "(benzene)(1,3-cyclohexadiene)ruthenium", "adsorbate_formula": "C12H14Ru", "surface": "TiN(111), with a full layer of O in the places of the next N", "series": ["Adsorption of compounds of Ru on TiN(111), with a full layer of O in the places of the next N, changing the ligands", "Adsorption of Ru(C6H6)(chd) on TiN(111), changing how the surface is ended"], "definition": "The energy of the slab with one adsorbate, less those of the relaxed clean slab and the free adsorbate, so that a negative one means binding. It has no zero-point, thermal or spin–orbit term.", "method": "Plane-wave PAW DFT, with a dipole correction and Gaussian smearing of 0.2 eV, extrapolated to none. r²SCAN+rVV10 relaxed the slabs at a cutoff of 570 eV with a shifted 2×2 mesh, and their energies are single points with a shifted 3×3 mesh. rev-vdW-DF2 and vdW-DF2 each relaxed the lowest structure and its references again, with no search of its own (so a looser form may be lower in it) and with the slab scaled to its own lattice, at 510 eV (570 for vdW-DF2). The free adsorbate is in a box, at Γ with 0.01 eV of smearing, relaxed from a conformer that the learned potential OrbMol chose. The DFT code's cutoffs are the middle of a smooth edge, and its single points have its search for lower electronic states. The slab's runs have no spin, and that with the adsorbate was tested for a magnetic state.", "slab": "The slab was cut from the bulk crystal, with 7 atomic layers, of which 4 are Ti. The lowest 3 are held at the bulk's places. A held layer of O covers its back. Its cell has 48 Ti, 36 N and 24 O, and one adsorbate on one side, which is 1.08 per nm².", "search": "The learned potential PET-MAD with D3 and another learned potential proposed poses from 240 starts and 48 further moves. DFT took a few steps in 14 trials, and went on to relax 4. The search was for the whole molecule, and didn't look for its reactions, whose products may lie much lower. A further search with PET-MAD, from 80 more starts, let the molecule's ligands slip on its metal, and DFT's trials include its best whole poses. Starts were put in contact, so a barrier may lie between the gas and a structure here.", "known_errors": "This sort of face wasn't checked against measurements. On others r²SCAN+rVV10 mostly bound small adsorbates too strongly, with mean errors of 23% for atoms, radicals and CO on bare metals, 31% for other molecules there and 41% on bare conducting compounds. Against the RPA on its own structures, on Cu, Ru, Mo and TiN, r²SCAN+rVV10 bound molecules more strongly by 0.42 eV on average (44%, in 38 cases), and atoms and radicals by 0.45 eV (12%, in 17). rev-vdW-DF2 did so by 21% and 13%. In 70 random cases, two searches that were at least as thorough as this one differed by over 0.05 eV in five (by up to 1.2 eV, or about 50%), and in a sixth only one of them found a minimum with the molecule whole. So a lower structure is missed in a few per cent or more. In 25 cases, 1.3 to 2 times the area moved the energy by 0.02 eV on average (1%), and 0.19 at most. On ten metallic faces two more held layers moved CO's and O's energies by 0.06 eV on average (2%), and by 0.13 at most.", "notes": ["The full, ordered layer is an idealised ending."], "adsorption_energy_eV": {"r²SCAN+rVV10": -0.84, "rev-vdW-DF2": -0.66, "vdW-DF2": -1.25}, "agreement": "The 3 functionals agree on the sign. They span 0.59 eV, or 70% of r²SCAN+rVV10's value.", "in_r²SCAN+rVV10": {"geometry": {"about": "A bond here is a distance within 0.4 Å of the sum of two covalent radii, or 0.3 Å with H.", "binding": "Its Ru is bonded to 1 Ti of the surface; 1 of its C is bonded to 1 Ti of the surface. Within the slab 3 Ti–N bonds opened.", "bonds_to_the_surface": {"adsorbate Ru (which had bonds to 10 C) to surface Ti (which had 3 N and 3 O among its neighbours)": {"ang": [2.79], "bond_index_ICOBI": [0.46]}, "adsorbate C (which had bonds to 2 C, 1 H and 1 Ru) to surface Ti (which had 3 N and 3 O among its neighbours)": {"ang": [2.69], "bond_index_ICOBI": [0.12]}}, "height_of_its_lowest_C_over_the_outermost_O_ang": 2.66, "its_most_changed_bonds_free_and_adsorbed_ang": {"Ru–C": [[2.211, 2.328], [2.24, 2.309], [2.129, 2.175], [2.211, 2.25]], "C–C": [[1.433, 1.416], [1.42, 1.403], [1.418, 1.405], [1.412, 1.423]]}, "largest_move_in_the_slab_but_for_H_ang": {"Ti": 1.66}, "shortest_distance_to_its_periodic_images_ang": 4.55}, "parts_of_the_energy_eV": {"straining_the_slab": 1.62, "straining_the_adsorbate": 0.41, "between_its_periodic_images_without_the_slab": -0.03, "joining_the_two_in_those_shapes": -2.84}, "rVV10's_term_within_the_whole_eV": -0.55, "bader_charges_e": {"net_on_the_adsorbate's_atoms": 0.29, "at_its_closest_bonds_before_and_after": {"adsorbate Ru (which had bonds to 10 C)": [0.68, 0.46], "adsorbate C (which had bonds to 2 C, 1 H and 1 Ru)": [-0.12, -0.19], "surface Ti (which had 3 N and 3 O among its neighbours)": [2.09, 2.1]}}, "dipole_of_the_free_adsorbate_debye": 1.5, "work_function_clean_and_covered_eV": [5.64, 2.24], "d_band_centre_of_the_clean_site_from_the_fermi_level_eV": {"Ti": 0.69}, "other_relaxed_structures": [{"binding": "No atom of it is within bonding distance of the surface, and it has no ordinary hydrogen bond.", "energy_from_the_same_zero_eV": -0.79}], "structure": {"about": "In Å, from the slab's nearest atom, with z along the outward normal.", "cell_ang": [[10.347, 0.0, 0.0], [-5.174, 8.961, 0.0], [0.0, 0.0, 30.0]], "adsorbate": ["Ru 3.35 -0.13 3.50", "C 2.16 -2.04 2.89", "C 1.33 -0.90 2.69", "C 1.13 0.03 3.73", "C 1.70 -0.20 5.01", "C 2.52 -1.33 5.21", "C 2.78 -2.23 4.14", "H 2.32 -2.74 2.08", "H 0.83 -0.73 1.74", "H 0.54 0.92 3.54", "H 1.56 0.51 5.81", "H 3.01 -1.47 6.16", "H 3.45 -3.06 4.28", "C 5.32 0.95 5.52", "C 4.50 2.18 5.10", "C 3.86 1.95 3.75", "C 4.63 1.40 2.69", "C 5.44 0.28 3.05", "C 5.33 -0.09 4.42", "H 6.36 1.23 5.75", "H 4.92 0.50 6.43", "H 3.73 2.39 5.84", "H 5.13 3.07 5.05", "H 3.11 2.67 3.46", "H 4.66 1.85 1.69", "H 6.01 -0.28 2.32", "H 5.74 -1.06 4.69"], "nearest_atoms_of_the_slab": ["O 0.00 0.00 0.00", "O 5.18 3.00 0.00", "O 2.60 -1.47 0.09", "O 5.16 0.00 0.10", "Ti 3.45 0.01 0.71", "O 2.59 1.49 0.15", "O 2.58 -4.47 -0.01", "Ti 0.88 -1.45 -1.07", "O 0.01 -2.98 -0.01", "Ti 6.00 1.50 -1.06", "O 7.77 -1.48 -0.01", "Ti 3.47 2.96 -1.04", "Ti 3.48 -2.94 -1.05", "O 7.76 1.50 -0.01", "O 5.17 -2.98 0.00", "Ti 0.89 1.47 -1.04", "Ti 6.00 -1.48 -1.04", "Ti 0.86 -4.47 -0.89", "Ti -1.72 0.02 -0.90", "O 2.59 4.49 -0.01", "N 4.34 1.55 -2.24", "N 1.67 0.01 -2.24", "N 4.34 -1.54 -2.24"]}}, "as_the_other_functionals_relaxed_it": {"rev-vdW-DF2": {"lattice_longer_by_percent": 0.1, "bond_from_its_Ru_to_Ti_ang": 2.81}, "vdW-DF2": {"lattice_longer_by_percent": 2.5, "binding": "Its Ru is bonded to 1 Ti of the surface. Within the slab 3 Ti–N bonds opened.", "bond_from_its_Ru_to_Ti_ang": 2.85}}, "orbital_levels_from_the_vacuum_eV": {"about": "An empty level within 1.2 eV of the vacuum is left out.", "r²SCAN+rVV10": {"free_adsorbate": {"highest_filled": -4.54}}}, "runs_below": "They are those on the slab with its adsorbate, and any that ran out of memory. The references' had like inputs, and are left out with their warnings. The first steps were stopped after six on purpose, which the DFT code can call a failure.", "run_times": ["relaxations with a learned potential, and not DFT (135 atoms): 42 s on one shared H100.", "search for poses with the learned potential PET-MAD-S 1.6.0 and D3, 2 runs (135 atoms): 1,016 to 1,234 s each on 16 vCPUs (AMD EPYC, Intel Xeon).", "r²SCAN+rVV10 first steps from several poses in the DFT code, 4 runs (135 atoms): 475 to 1,158 s each on 8 vCPUs (AMD EPYC).", "r²SCAN+rVV10 relaxation, 4 runs (135 atoms): 466 to 936 s each on 8 vCPUs (AMD EPYC, Intel Xeon).", "r²SCAN+rVV10 single point (135 atoms): 2,618 s on 16 vCPUs (Intel Xeon).", "r²SCAN+rVV10 single point, 2 runs (135 atoms): 1,356 to 1,378 s each on 8 vCPUs (Intel Xeon).", "run in the DFT code that needed more memory: 558 s on 8 vCPUs (AMD EPYC).", "rev-vdW-DF2 relaxation (135 atoms): 971 s on 8 vCPUs (Intel Xeon).", "rev-vdW-DF2 single point (135 atoms): 547 s on 8 vCPUs (Intel Xeon).", "vdW-DF2 relaxation (135 atoms): 1,845 s on 8 vCPUs (Intel Xeon).", "vdW-DF2 single point (135 atoms): 105 s on 16 vCPUs (Intel Xeon)."]}